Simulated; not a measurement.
{"formula": "CuBO2", "space_group": "I-42d", "property": "point defect", "of": {"defect": "interstitial H"}, "method": {"name": "DD-RSH-CAM supercell at one k-point, with the atoms held where r²SCAN left them after a search in PBEsol, and corrected for its size", "program": "VASP 6.6.1, with our DFT code for the band gap and the permittivities, and pydefect 0.10.1 for the correction", "known_error": "Hydrogen's levels were 0.13 eV from measured ones on average in eight semiconductors."}, "notes": ["Charges from +1 to −1 were calculated, in a supercell of 104 atoms whose images lie 9.7 Å apart. There, at one mean-value k-point, away from Γ, VASP relaxed eleven defect structures with PBEsol, and then, with r²SCAN, the best at each charge that the defect held. A relaxation stops, often at its first step in the second functional, once it is predicted to gain under 4 meV more in the first or 8 meV in the second, and that gain is counted. One that runs out of steps may have up to 50 meV left. The size correction (after Kumagai and Oba) uses a static permittivity of 9.9 to 11.2 by axis.", "Only its likeliest places were calculated, so a lower one may have been missed. Only the nearest neighbours are listed, so longer bonds may be left out.", "The remaining notes are on the crystal's structure and ground state.", "r²SCAN binds monovalent Cu in oxides too weakly against divalent Cu and the metal, by about 0.1 eV for each Cu atom in our test against measurement. So it makes Cu₂O unstable against CuO and Cu, though the real one is stable.", "r²SCAN puts Cu's and Ag's filled d levels too high, so such a compound's gap is typically 0.8 to 1.5 eV too narrow, and can close."], "caution": "Some of these results are doubtful; see the notes after them.", "values": {"host_band_gap_eV": 4.77, "stable_charges": [1, 0, -1], "transition_levels": [{"charges": "+1/0", "above_valence_band_eV": 3.24, "below_conduction_band_eV": 1.52}, {"charges": "0/-1", "above_valence_band_eV": 3.29, "below_conduction_band_eV": 1.48}]}, "structure": {"cell": {"a": 4.326, "c": 6.856}, "sites": [["Cu", "4a", 0, 0, 0], ["B", "4b", 0, 0, 0.5], ["O", "8d", 0.3694, 0.25, 0.125]], "relaxed_in": "r²SCAN", "starting_structure": "a guess, made by putting other elements into a known structure and scaling its cell"}, "ground_state": {"method": "r²SCAN", "program": "our DFT code", "energy_above_hull_meV_per_atom": 232, "magnetic_order": "none"}, "notes_on_the_results": {"notes": ["VASP then ran DD-RSH-CAM on three of the defect's structures and on the perfect cell, with the atoms held. Those are the states that were stable in r²SCAN or might become so, and the hybrid hasn't tested any other charge. The valence-band top is the perfect cell's highest level, moved by r²SCAN's step from its k-point to the true top, and the gap of 4.8 eV is DD-RSH-CAM's by our DFT code. DD-RSH-CAM's share of exact exchange falls from 100% at short range to 23% at long range, which is the inverse of the crystal's electronic permittivity, and is half way between at 0.3 Å. In our tests DD-RSH-CAM gives Cu₂O its measured gap, but makes those of CuCl, CuBr and CuI 0.5 to 0.8 eV too wide.", "As the Fermi level rises through the gap, the defect's charge goes from +1 to 0, then −1. (+1/0) lies 3.24 eV above the valence-band top and 1.52 eV below the conduction-band bottom. (0/−1) lies 3.29 eV above the valence-band top and 1.48 eV below the conduction-band bottom.", "Counting from the valence-band top, the study from r²SCAN's energies, in HSE06's gap of 2.9 eV, has (+1/0) at 1.46 eV; (0/−1) at 2.19 eV. That puts (+1/0) 1.45 eV and (0/−1) 0.71 eV below HSE06's conduction-band bottom.", "At a charge of +1, it has 1 O at 1.04 Å. At a charge of 0, with one unpaired electron and 60% of the atoms' spin on two Cu, it has 2 Cu at 1.51 Å. At a charge of −1, it has 2 Cu at 1.54 Å.", "The charge 0 is stable by only 0.02 eV, which is within this method's error, so it may not be stable at all."]}, "run_times": {"this_property": ["Our DFT code, r²SCAN DFPT permittivity and Born charges with their ground state (8 atoms, 7×7×7 k-mesh, further k-points of its own for the field's response): 13 s on 16 vCPUs (AMD EPYC).", "Our DFT code, RPA@r²SCAN dielectric matrix at one q-point with its ground state (8 atoms, 2×2×2 k-mesh, 576 empty bands, 150 eV screening cutoff): 11 s on 4 vCPUs (Intel Xeon).", "Our DFT code, DD-RSH-CAM single point (8 atoms, 245 k-points): 19 min on 16 vCPUs (AMD EPYC).", "Our DFT code, DD-RSH-CAM's screened stand-in single point with band energies (8 atoms, 245 k-points, bands at 1 k-point): 16 min on 16 vCPUs (AMD EPYC).", "Our DFT code, r²SCAN single point (8 atoms, 128 k-points): 5 s on 4 vCPUs (AMD EPYC).", "Our DFT code, HSE06 single point with band energies (8 atoms, 245 k-points, bands at 1 k-point): 13 min on 16 vCPUs (AMD EPYC).", "Our DFT code, r²SCAN single point with band energies (8 atoms, 7×7×7 k-mesh, bands at 4 k-points): 8 s on 4 vCPUs (AMD EPYC).", "Our DFT code, r²SCAN DFPT Γ-point phonons, permittivity and Born charges with their ground state (8 atoms, 7×7×7 k-mesh, further k-points of its own for the field's response): 22 s on 16 vCPUs (AMD EPYC).", "pydefect, finite-size charge corrections, 13 runs: 2 to 4 s each on 4 vCPUs, summing to 29 s.", "Its runs, timed or not, include those on the perfect crystal, and the semilocal search for the defect's structures."]}}